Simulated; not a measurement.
{"step": "cyclo[CH2CH2CH2CH2CH2]* → cyclo[CH2CH2CH2CH2CH]* + H*", "face": "D0₂₃-ZrAl₃(110)", "about": "Part of a network of reactions for the thermal atomic layer deposition of ZrAl3 on itself. The slab was cut from the crystal at rev-vdW-DF2's lattice (a = 4.007, c = 17.296 Å), and is 8.6 Å thick, with its lowest 57% of atoms held and Al outermost. In rev-vdW-DF2 it had the lowest surface energy of 26 endings of 5 low-index faces that aren't polar, each in its smallest cell, at chemical potentials midway between those of the film's equilibria with its two neighbouring solids. In rev-vdW-DF2's tests of this slab with Cl, CO and an adatom, a finer k-mesh than the energies' moved an energy of adsorption by up to 0.03 eV (1.9%), a wider cell (where the site was the same) by 0.01 eV (0.7%), and more held layers by 0.05 eV (3.6%), where the percentages are of those energies' mean size. The film is taken to be this form of the crystal, though it may grow in another, or be amorphous.", "method": "Plane-wave PAW DFT in our DFT code. rev-vdW-DF2 made the structures and vibrations, from starts that learned potentials proposed, and r²SCAN+rVV10, optB88-vdW and RPBE are single points on those structures. optB88-vdW is close kin to rev-vdW-DF2, so their agreement shows little, and RPBE has no dispersion, so it binds large fragments too weakly. A star marks what is adsorbed. Each fragment is alone in its cell on a clean face, where a film that grows is crowded and rough. Energies are electronic, with no zero-point energy unless they say so. The slab is Al66Zr18, with its lowest 48 atoms held, in a cell of 1.47 nm² by 27.5 Å, with a dipole correction. Its k-mesh is 2×2 shifted for structures and 3×3 shifted for energies, which are extrapolated from a Gaussian smearing of 0.2 eV. Each energy had a search for lower electronic states. rev-vdW-DF2's also tested for a magnet, and the other methods have spin only where it found one. Wavenumbers are with the slab held still, so by the reduced mass the stretch of a bond to one of its atoms is too low, by up to about half where that atom is much the lighter. Reactants and products are each at their lowest found, and apart, from runs that aren't among those timed here. Free molecules and solids were relaxed in rev-vdW-DF2 too, in cells and meshes of their own, and each method has one cutoff for them and the slab. Atoms count as bonded within 1.22 times the sum of their covalent radii plus 0.1 Å, and hollows of different stacking aren't told apart.", "search": "The learned potential PET-MAD began 18 scans and 40 guesses with the bonds half made, and refined the lowest, which it also tried at 24 other places. Another learned potential climbed from 32 copies of the lowest tops. DFT tried 4 of the lowest paths, and a lower one may exist. Moves between sites and conformers are taken to be faster than the step. One calculator jumped between all these structures, which is the likely cause of any warning on its trajectory's energy.", "known_errors": ["Against 15 barriers of small molecules on Ru, Rh, Ir and NiAl, derived from measurements (three are those of functionals that match molecular beams, one of them RPBE), the mean absolute error was 0.41 eV (46% of the mean size) in rev-vdW-DF2, 0.50 (55%) in r²SCAN+rVV10, 0.35 (39%) in optB88-vdW and 0.16 (18%) in RPBE. On average rev-vdW-DF2 put the 7 from the gas 0.56 eV (77%) too low, the 5 splittings on the surface 0.29 eV (31%) too low and the 3 recombinations 0.28 eV (22%) too high. In rev-vdW-DF2, 29 differences between them of over 0.2 eV (0.87 on average) were 58% off, and 86% had the right sign. So rev-vdW-DF2 missed our pass mark (0.2 eV and 25%, with differences under 50% off and 85% right in sign). RPBE met it. Trends between faces are barely tested. No measured case had a halogen, a precursor or a large ligand, or was on Mo or a silicide.", "A random 162 steps were searched again on PET-MAD alone, about three times as hard and from another seed. In rev-vdW-DF2 its top was over 0.1 eV lower (about 14% of a typical barrier) in 24, and that much higher in 11. Only 10 of the lower ones were converged saddles that lead to the products, and those were at most 0.5 eV lower.", "As a test of the program alone, VASP made r²SCAN+rVV10 single points on the same structures for 1099 steps of smaller fragments without spin. Its barriers differed from our DFT code's by a mean 0.004 eV (0.6% of their mean size), and by at most 0.03."], "outcome": "The top is a saddle that was converged on DFT's forces, with a negative curvature along its mode. DFT relaxations from its two sides gave the structures before and after it. Those could stop at 0.05 eV/Å, so either may be a shelf and no true minimum.", "top_above_the_reactants_eV": {"rev-vdW-DF2": 1.28, "r²SCAN+rVV10": 1.29, "optB88-vdW": 1.34, "RPBE": 1.43, "range": "0.15 eV, 11% of their mean size (0.06 eV without RPBE)"}, "top_above_the_free_molecule_eV": {"rev-vdW-DF2": 0.88, "r²SCAN+rVV10": 0.91, "optB88-vdW": 0.86, "RPBE": 1.58, "range": "0.72 eV, 68% of their mean size (0.05 eV without RPBE)", "signs": "agree"}, "reaction_energy_eV": {"rev-vdW-DF2": 0.19, "r²SCAN+rVV10": 0.2, "optB88-vdW": 0.19, "RPBE": 0.44, "range": "0.25 eV, 98% of their mean size (0.01 eV without RPBE)", "signs": "agree"}, "rates": {"about": "By transition-state theory, at kT/h over the highest in free energy of the top and the two sides, with no tunnelling, diffusion or count of equivalent paths. Where two fragments meet, a constant is per site, and is to be multiplied by both coverages. The adsorbate's atoms vibrate harmonically on a rigid slab, with imaginary modes and those under 50 cm⁻¹ raised to that, which understates the entropy of what is loosely bound.", "°C": [200, 300, 400], "forward": {"rev-vdW-DF2_zero_point_change_to_the_top_eV": -0.17, "rev-vdW-DF2_prefactor_over_the_top_at_300_°C_per_s": "4.3e+11", "log10_rate_constant_per_s": {"rev-vdW-DF2": [-0.3, 1.8, 3.3], "r²SCAN+rVV10": [-0.4, 1.8, 3.3], "optB88-vdW": [-0.9, 1.3, 2.9], "RPBE": [-1.9, 0.5, 2.2], "range": [1.6, 1.3, 1.1], "range_without_RPBE": [0.6, 0.5, 0.4]}}, "backward": {"rev-vdW-DF2_zero_point_change_to_the_top_eV": 0.0, "rev-vdW-DF2_prefactor_over_the_top_at_300_°C_per_s": "8.4e+12", "log10_rate_constant_per_s": {"rev-vdW-DF2": [1.2, 3.3, 4.8], "r²SCAN+rVV10": [1.3, 3.4, 4.8], "optB88-vdW": [0.6, 2.8, 4.3], "RPBE": [2.4, 4.3, 5.6], "range": [1.8, 1.5, 1.3], "range_without_RPBE": [0.7, 0.6, 0.5]}}, "from_the_gas": {"about": "Of an ideal gas that is trapped at every collision, and then either leaves or takes this step, on 15 sites a nm².", "collisions_per_site_and_s_at_10_Pa": [9600.0, 8800.0, 8100.0], "log10_chance_per_collision": {"rev-vdW-DF2": [-12.0, -10.5, -9.4], "r²SCAN+rVV10": [-12.3, -10.7, -9.6], "optB88-vdW": [-11.8, -10.3, -9.2], "RPBE": [-19.5, -16.7, -14.6], "range": [7.7, 6.4, 5.4], "range_without_RPBE": [0.5, 0.4, 0.4]}}}, "in_rev-vdW-DF2": {"apart": {"cyclo[CH2CH2CH2CH2CH2]*": "no bond to the slab", "cyclo[CH2CH2CH2CH2CH]*": "C to 1 Al", "H*": "H to 2 Al"}, "along_the_path": {"before": {"eV_against_the_top_on_the_structures_mesh": -1.28, "parting_C13–H14_Å": 1.1, "bonded": "no bond to the slab"}, "top": {"eV_against_the_top_on_the_structures_mesh": 0.0, "parting_C13–H14_Å": 1.57, "bonded": "C to 1 Al; H to 2 Al"}, "after": {"eV_against_the_top_on_the_structures_mesh": -0.73, "parting_C13–H14_Å": 2.45, "bonded": "C to 1 Al; H to 2 Al"}}, "at_the_top": {"bonds_to_the_slab_Å": {"C13–Al(s)": [2.23], "H14–Al(s)": [1.74, 1.94]}, "own_bonds_Å": {"C1–C4": 1.54, "C4–C7": 1.53, "C7–C10": 1.54, "C1–C13": 1.54, "C10–C13": 1.55}, "bader_charge_e": -0.92, "bader_charges_e": {"C1": 0.03, "C4": 0.04, "C7": 0.04, "C10": 0.03, "C13": -0.39}, "work_function_eV": {"clean": 4.21, "with_it": 4.0}, "largest_move_of_a_slab_atom_Å": 0.16, "wavenumbers_cm-1": "1149i 31 46 63 97 137 167 267 406 543 621 751 806 842 853 866 892 902 955 994 1014 1048 1126 1146 1164 1208 1229 1266 1284 1288 1298 1404 1426 1430 1436 1450 2869 2894 2914 2920 2938 2958 2987 2991 2997", "structure_Å": "C1 0.00 0.00 2.92; H2 -0.11 -1.09 3.05; H3 0.87 0.16 2.25; C4 0.24 0.76 4.24; H5 -0.39 0.33 5.04; H6 1.28 0.71 4.57; C7 -0.23 2.18 3.91; H8 0.54 2.68 3.29; H9 -0.39 2.81 4.80; C10 -1.51 1.97 3.09; H11 -1.73 2.82 2.42; H12 -2.38 1.85 3.76; C13 -1.26 0.65 2.32; H14 -0.57 1.42 1.13; H15 -2.14 -0.01 2.39; Al(s) -1.55 0.41 0.12; Al(s) 0.54 2.53 -0.01"}}, "notes": ["In RPBE the reactant lies above the free molecule at this structure, so that method's rates here mean little.", "No barrier was sought between the gas and its adsorbed state."], "run_times": ["a search for a fragment's poses with the learned potential PET-MAD (99 atoms): 655 s on 16 vCPUs (AMD EPYC).", "a search for a step's saddles with the learned potential PET-MAD (99 atoms): 1,365 s on 16 vCPUs (Intel Xeon).", "rev-vdW-DF2 search for a saddle and its ends in our DFT code, with the learned potential PET-MAD choosing the steps, 2 runs (99 atoms): 1,269 to 1,674 s each on 16 vCPUs (Intel Xeon).", "rev-vdW-DF2 relaxation of a slab in our DFT code (84 atoms): 34 s on 16 vCPUs (Intel Xeon).", "rev-vdW-DF2 single point on a slab in our DFT code, with a search for lower electronic states, 3 runs (84 to 99 atoms): 20 to 833 s each on 16 vCPUs (AMD EPYC, Intel Xeon).", "r²SCAN+rVV10 single point on a slab in our DFT code, with a search for lower electronic states, 2 runs (84 to 99 atoms): 112 to 130 s each on 16 vCPUs (AMD EPYC).", "optB88-vdW single point on a slab in our DFT code, with a search for lower electronic states, 2 runs (84 to 99 atoms): 39 to 71 s each on 16 vCPUs (AMD EPYC).", "RPBE single point on a slab in our DFT code, with a search for lower electronic states, 2 runs (84 to 99 atoms): 30 to 42 s each on 16 vCPUs (AMD EPYC).", "searches for saddles and their ends with a learned potential, and not DFT (99 atoms): 18 s on one shared H100.", "rev-vdW-DF2 force constants of an adsorbate by finite differences in our DFT code, 3 runs (99 atoms): 370 to 752 s each on 16 vCPUs (AMD EPYC)."]}